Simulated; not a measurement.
{"formula": "Sc4C2BiP", "space_group": "P-6m2", "property": "plasma frequency and Fermi velocity", "method": {"name": "r²SCAN", "program": "The DFT code and BoltzTraP2 26.3.1", "known_error": "In our tests on 28 metals, its plasma frequencies missed the measured ones by 13% in the median and were mostly too high, most of all in the magnets Fe and FeSn, at 1.7 and 2.6 times the measured."}, "notes": ["BoltzTraP2 interpolated the bands from 300 irreducible k-points. The sums over the Fermi surface are at 300 K, without spin–orbit coupling. The plasma frequency is Drude's, unscreened. All electrons are taken to have one mean free path λ, which isn't calculated. Correlations that make electrons heavier are left out."], "caution": "Some of these results are doubtful; see the notes after them.", "structure": {"cell": {"a": 3.444, "c": 13.557}, "sites": [["Sc", "2g", 0, 0, 0.3689], ["Sc", "2h", "1/3", "2/3", 0.1898], ["C", "2i", "2/3", "1/3", 0.2697], ["Bi", "1a", 0, 0, 0], ["P", "1d", "1/3", "2/3", 0.5]], "relaxed_in": "r²SCAN", "starting_structure": "a calculated one from the Open Quantum Materials Database"}, "values": {"plasma_frequency_eV": 4.28, "rms_fermi_velocity_1e5_m_per_s": 8.58, "resistivity_times_mean_free_path_1e-16_ohm_m2": 25.2, "lowest_plasma_frequency_eV": 0.08, "highest_plasma_frequency_eV": 5.24, "resistivity_times_mean_free_path_along_best_axis_1e-16_ohm_m2": 16.8, "resistivity_times_mean_free_path_along_worst_axis_1e-16_ohm_m2": null}, "ground_state": {"method": "r²SCAN", "program": "dft", "energy_above_hull_meV_per_atom": 50, "magnetic_order": "none"}, "notes_on_the_results": {"notes": ["The plasma frequency is 5.24 eV in the ab plane and 0.08 along c, with a root mean square of 4.28. On their own k-mesh, these sums have 0.17 states per eV and atom at the Fermi level.", "The resistivity times λ is 16.8 × 10⁻¹⁶ Ω m² in the ab plane and 53000 along c, with a harmonic mean of 25.2. A product of over 999 isn't given as a value, since it is only rough, and the k-mesh's noise can make it far too low.", "A plasma frequency under 0.2 eV may be mostly the k-mesh's noise."]}, "run_times": {"this_property": ["r²SCAN single point with band energies, 2 runs (8 atoms, 432 k-points): 16 s (bands at 72 k-points) and 18 s (bands at 120 k-points) on 4 vCPUs (AMD EPYC).", "r²SCAN single point with band energies, 3 runs (8 atoms, 432 k-points): from 9 s (bands at 300 k-points) to 13 s (bands at 320 k-points) on 16 vCPUs (AMD EPYC), summing to 34 s.", "BoltzTraP2, band interpolation and Boltzmann transport, 3 runs (8 atoms, 4 bands): from 8 s (72 irreducible k-points) to 8 s (300 irreducible k-points) on 4 vCPUs (AMD EPYC), summing to 24 s.", "Together these used 13 vCPU-minutes."]}}